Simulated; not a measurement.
{"formula": "Nb2Co3Ir", "space_group": "P6_3/mmc", "property": "altermagnetism and spin splitting", "method": {"name": "r²SCAN", "program": "dft", "known_error": "Its classing of a given order agreed with a second analysis for all 137 antiferromagnets in our tests, so it is as sure as the calculated order and structure."}, "notes": ["In the calculated order, spins are parallel out to 2.31 Å, and opposed in 2/3 of the Co–Co pairs at 2.47 Å. The real crystal's pattern can be another.", "The values leave out spin–orbit coupling.", "The remaining notes are on the crystal's structure and ground state.", "r²SCAN puts the magnetic metals Cr, Fe and Co too low in energy beside many of their compounds, so one that has been made can seem unstable, most of all where that element is among its competing phases.", "r²SCAN can give a metal moments that are too large, or that the real one lacks, and can choose the wrong order."], "caution": "The crystal's structure or ground state is in some doubt; see the notes after the results.", "values": {"is_altermagnet": false, "largest_spin_moment_within_a_sphere_μB": 1.68, "best_other_order_less_best_altermagnet_meV_per_magnetic_atom": -101}, "structure": {"cell": {"a": 4.787, "c": 8.248}, "sites": [["Nb", "4f", "1/3", "2/3", 0.0743], ["Co", "6h", 0.8277, 0.6554, 0.25], ["Ir", "2a", 0, 0, 0]], "relaxed_in": "r²SCAN", "starting_structure": "a calculated one from the Alexandria database"}, "ground_state": {"method": "r²SCAN", "program": "dft", "energy_above_hull_meV_per_atom": 55, "magnetic_order": "antiferromagnetic"}, "notes_on_the_results": {"notes": ["It isn't an altermagnet, since a translation takes one spin's atoms to the other's, which makes the two spins' bands the same at every k-point. Of the orders that were searched, the best altermagnet lies 101 meV per Co higher. That compares the best order of each sort on the structure and k-points of the search's rougher runs, and so leaves out what each gains by relaxing.", "The remaining notes are on the crystal's structure and ground state.", "In its magnetic order, a distortion shifts atoms by up to 0.04 Å, which is averaged out in the structure that is given."]}}